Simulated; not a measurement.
{"formula": "Sb6O5F8", "space_group": "P1", "property": "Mössbauer parameters", "of": {"nucleus": "121Sb"}, "method": {"name": "r²SCAN+rVV10", "program": "dft", "known_error": "In our tests its isomer shifts missed 16 measured ones by 0.5 mm/s on average, and its quadrupole couplings missed 83 measured ones of various elements, three of them Sb's, by 10% in the median."}, "notes": ["The parameters are for atoms at rest. Velocities are for the γ ray of 37.13 keV. The coupling is eQVzz, for the ground level's tabulated quadrupole moment Q of −543 mb (Stone, IAEA, INDC(NDS)-0833, 2021). A site's number counts its element's sites in the structure's order.", "The isomer shift is against InSb, from the density at the nucleus by a straight line that is fitted to the measured shifts of 16 sites. In our tests that line put InSb itself at +0.47 mm/s, and not at zero. How well it ranks similar crystals hasn't been tested.", "Spin–orbit coupling is left out, which can move the gradients at and beside Sb. In our tests it moved some heavy elements' by next to nothing, and Bi's in Bi₂Se₃ by over half.", "The remaining notes are on the crystal's structure and ground state.", "The gap in r²SCAN+rVV10 is typically 20 to 30% too narrow, by our tests."], "caution": "The crystal's structure or ground state is in some doubt; see the notes after the results.", "structure": {"cell": {"a": 4.159, "b": 5.947, "c": 13.474, "alpha": 95.64, "beta": 103.94, "gamma": 92.73}, "sites": [["Sb", "1a", 0, 0, 0], ["Sb", "1a", 0.0577, 0.3535, 0.4763], ["Sb", "1a", 0.3362, 0.9469, 0.2966], ["Sb", "1a", 0.279, 0.4853, 0.7994], ["Sb", "1a", 0.6414, 0.3181, 0.1546], ["Sb", "1a", 0.6742, -0.0583, 0.6009], ["O", "1a", 0.1163, 0.2091, 0.1385], ["O", "1a", 0.3566, 0.1611, 0.4184], ["O", "1a", 0.5383, 0.0446, 0.0533], ["O", "1a", 0.7124, 0.1352, 0.2745], ["O", "1a", 1.022, 0.142, 0.5746], ["F", "1a", 0.0349, 0.7244, 0.0662], ["F", "1a", 0.4813, 0.4665, 0.5776], ["F", "1a", 0.3682, 0.7958, 0.8611], ["F", "1a", 0.3876, 0.3891, 0.9359], ["F", "1a", 0.6846, 0.7888, 0.39], ["F", "1a", 0.827, 0.5439, 0.8321], ["F", "1a", 0.7499, 0.0992, 0.7391], ["F", "1a", 1.0387, 0.747, 0.6538]], "relaxed_in": "r²SCAN+rVV10", "starting_structure": "a calculated one from the Materials Project"}, "values": {"sites": {"Sb1": {"isomer_shift_mm_per_s": -5.69, "quadrupole_coupling_mm_per_s": 14.44, "Vzz_1e21_V_per_m2": -32.9, "asymmetry": 0.14, "Vzz_axis": "at 50° to its shortest bond (to F)"}, "Sb2": {"isomer_shift_mm_per_s": -4.28, "quadrupole_coupling_mm_per_s": 18.08, "Vzz_1e21_V_per_m2": -41.2, "asymmetry": 0.48, "Vzz_axis": "at 41° to its shortest bond (to O)"}, "Sb3": {"isomer_shift_mm_per_s": -4.45, "quadrupole_coupling_mm_per_s": 18.19, "Vzz_1e21_V_per_m2": -41.5, "asymmetry": 0.49, "Vzz_axis": "at 45° to its shortest bond (to O)"}, "Sb4": {"isomer_shift_mm_per_s": -6.45, "quadrupole_coupling_mm_per_s": 16.94, "Vzz_1e21_V_per_m2": -38.6, "asymmetry": 0.31, "Vzz_axis": "at 40° to its shortest bond (to F)"}, "Sb5": {"isomer_shift_mm_per_s": -3.56, "quadrupole_coupling_mm_per_s": 18.66, "Vzz_1e21_V_per_m2": -42.6, "asymmetry": 0.17, "Vzz_axis": "at 32° to its shortest bond (to O)"}, "Sb6": {"isomer_shift_mm_per_s": -5.79, "quadrupole_coupling_mm_per_s": 16.97, "Vzz_1e21_V_per_m2": -38.7, "asymmetry": 0.31, "Vzz_axis": "at 36° to its shortest bond (to O)"}}, "mean_isomer_shift_mm_per_s": -5.04}, "ground_state": {"method": "r²SCAN+rVV10", "program": "dft", "energy_above_hull_meV_per_atom": 56, "magnetic_order": "none"}, "notes_on_the_results": {"notes": ["By Löwdin's projections, Sb2's valence shell holds 1.73 s and 1.76 p electrons, of which the p orbital along the axis of Vzz holds 0.81 electrons, and the two across it 0.48 each on average; Sb3's valence shell holds 1.74 s and 1.77 p electrons, of which the p orbital along the axis of Vzz holds 0.81 electrons, and the two across it 0.48 each on average; Sb5's valence shell holds 1.69 s and 1.89 p electrons, of which the p orbital along the axis of Vzz holds 0.88 electrons, and the two across it 0.50 each on average. These counts move charge from anions to cations, so they compare only between sites with like neighbours, and to about 0.03 electron. In our tests such counts followed large changes of a gradient, but not always those of about 10%. In a few test crystals an s electron was worth about −19 mm/s of shift, and a p electron +1.", "The remaining notes are on the crystal's structure and ground state.", "The crystal's relaxation moved far from the starting structure.", "Started from a learned potential's guess instead, DFT relaxes the crystal into another form, with space group P1 and 17.78 Å³ per atom, which is 6 meV per atom lower.", "Another structure of this formula, one from the Materials Project in space group P2_1/c, lies 21 meV per atom below the crystal."]}, "run_times": {"this_property": ["r²SCAN+rVV10 single point with electric field gradients (19 atoms, 140 k-points): 26 s on 16 vCPUs (AMD EPYC).", "r²SCAN+rVV10 single point (19 atoms, 140 k-points): 39 s on 16 vCPUs (AMD EPYC).", "Together these used 17 vCPU-minutes."]}}